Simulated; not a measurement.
{"formula": "C4H20B6N2O14", "space_group": "P-1", "property": "effective masses", "method": {"name": "r²SCAN+rVV10 without spin–orbit coupling or phonons, as the bare bands' conductivity masses, averaged over each edge's carriers at 300 K", "program": "The DFT code and BoltzTraP2 26.3.1"}, "notes": ["A carrier's mass is the harmonic mean over directions.", "The distance to the next band is the least at one k-point, among the states within 0.1 eV of the edge.", "A density-of-states mass gives the effective density of states at 300 K, and can lie under the conductivity mass where a band isn't parabolic.", "Coordinates of k are in the reciprocal axes of the conventional cell.", "The remaining notes are on the crystal's structure and ground state.", "In a crystal of molecules, the gap in r²SCAN+rVV10 was typically 35 to 45% narrower than by G₀W₀ in our tests."], "caution": "Some of these results are doubtful; see the notes after them.", "values": {"electron_mass_mₑ": 0.72, "electron_masses_by_direction_mₑ": {"at 4° from [110]": 0.53, "at 11° from [1−10]": 0.69, "at 10° from c": 1.2}, "electron_density_of_states_mass_mₑ": 0.74, "effective_density_of_conduction_states_at_300_K_per_cm3": 1.6e+19, "conduction_bottom_at": "Γ", "distance_to_the_next_conduction_band_eV": 0.94, "hole_mass_mₑ": 18, "hole_masses_by_direction_mₑ": {"at 28° from a": 9.5, "at 26° from [11−1]": 25, "at 18° from [011]": 48}, "hole_density_of_states_mass_mₑ": 14, "effective_density_of_valence_states_at_300_K_per_cm3": 1.3e+21, "valence_top_at": "zone-boundary point k = (−0.5, 0.5, 0.5)", "distance_to_the_next_valence_band_eV": 0.0}, "structure": {"cell": {"a": 5.677, "b": 6.302, "c": 11.583, "alpha": 92.17, "beta": 97.89, "gamma": 116.06}, "sites": [["C", "2i", 0.1008, 0.2515, 0.4951], ["C", "2i", 0.2569, 0.151, 0.5713], ["H", "2i", -0.0118, 0.6093, 0.0844], ["H", "2i", 0.0267, 0.7059, 0.456], ["H", "2i", 0.0542, 0.0479, 0.3416], ["H", "2i", 0.1741, 0.8406, 0.6561], ["H", "2i", 0.167, 0.5496, 0.7504], ["H", "2i", 0.2346, 0.4122, 0.4616], ["H", "2i", 0.2325, 0.8665, 0.2443], ["H", "2i", 0.3711, 0.2743, 0.6495], ["H", "2i", 0.3918, 0.1172, 0.5234], ["H", "2i", 0.3992, 0.0256, 0.8984], ["B", "2i", 0.2012, 0.4382, 0.1439], ["B", "2i", 0.3188, 0.204, 0.0156], ["B", "2i", 0.4412, 0.2213, 0.2353], ["O", "2i", 0.0823, 0.5846, 0.1567], ["O", "2i", 0.1973, 0.3518, 0.0306], ["O", "2i", 0.2862, 0.656, 0.7027], ["O", "2i", 0.308, 0.1268, 0.903], ["O", "2i", 0.3017, 0.0147, 0.2951], ["O", "2i", 0.311, 0.3797, 0.2391], ["O", "2i", 0.4374, 0.146, 0.1104], ["N", "2i", 0.071, 0.9223, 0.6075]], "relaxed_in": "r²SCAN+rVV10", "starting_structure": "a measured one from the Crystallography Open Database"}, "ground_state": {"method": "r²SCAN+rVV10", "program": "dft", "energy_above_hull_meV_per_atom": 44, "magnetic_order": "none"}, "notes_on_the_results": {"on_the_method": {"known_error": "We have no test on crystals of molecules or on bands as narrow as its holes', whose masses depend strongly on the functional, and whose real carriers often hop as small polarons."}}, "run_times": {"this_property": ["r²SCAN+rVV10 single point with band energies, 6 runs (46 atoms, 30 k-points): from 6 s (bands at 1 k-point) to 35 s (bands at 320 k-points) on 16 vCPUs (AMD EPYC), summing to 2.2 min.", "BoltzTraP2, band interpolation and Boltzmann transport (46 atoms, 4 bands, 615 irreducible k-points): 8 s on 4 vCPUs (AMD EPYC).", "Together these used 35 vCPU-minutes."]}}